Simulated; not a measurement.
{"formula": "Mn7ZnN2", "space_group": "P4/mmm", "property": "magnetic ground state among collinear orders", "method": {"name": "r²SCAN", "program": "dft", "known_error": "On metals of V to Ni other than oxides and halides in our tests, it told rightly whether a magnet has a net moment or is an antiferromagnet in 82 of 96, made strong magnets' net moments 14% too large on average, and gave moments to 13 of 22 that have no magnetic order. Its competing phases and elements may have used one too. Put on one zero, their energies agreed within 0.13 meV per atom in nine of ten, but about one magnetic run in fifty ended in another state."}, "notes": ["The moments are spins alone, and a site's is that within a sphere whose radius is about 0.4 of its atom's shortest bond.", "A label such as Mn1 counts that element's sites, in the structure's order.", "Moments that are too large can reverse the polarisation's sign, as they do in iron.", "In our tests r²SCAN made most magnetic metals' net moments too large, a few by over half. A weak moment can be several times too large, and even a large one may not be real.", "r²SCAN's large moments on Mn made several metals' volumes over 5% too large in our tests."], "caution": "Some of these results are doubtful; see the notes after them.", "structure": {"cell": {"a": 3.967, "c": 7.715}, "sites": [["Mn", "1a", 0, 0, 0], ["Mn", "1b", 0, 0, 0.5], ["Mn", "1c", 0.5, 0.5, 0], ["Mn", "4i", 0, 0.5, 0.2371], ["Zn", "1d", 0.5, 0.5, 0.5], ["N", "2g", 0, 0, 0.2471]], "relaxed_in": "r²SCAN", "starting_structure": "a calculated one, made by putting other elements into a structure from the Materials Project or the Crystallography Open Database and relaxing it with the learned potential PET-OMat"}, "values": {"magnetic_order": "ferrimagnetic", "kind_of_order_is_decided_in_this_method": true, "net_moment_μB_per_formula_unit": 11.54, "magnetisation_T": 1.11, "site_moments_μB": {"Mn1": -1.34, "Mn2": 3.12, "Mn3": -3.88, "Mn4": 3.08, "Zn": -0.17, "N": -0.07}, "spin_polarisation_at_fermi_level_percent": -37, "list_of_orders": [{"order": "spins opposed in none of the Mn2–Mn4 pairs at 2.78 Å, all of the Mn1–Mn3 pairs at 2.79 Å, none of the Mn1–Mn4 pairs at 2.82 Å, none of the bridged Mn4–Mn4 pairs at 3.95 Å and none of the Mn1–Mn2 pairs at 3.98 Å", "energy_meV_per_magnetic_atom": -88}, {"order": "spins opposed in half of the Mn2–Mn4 pairs at 2.78 Å, all of the Mn1–Mn3 pairs at 2.79 Å, none of the Mn1–Mn4 pairs at 2.82 Å, none of the bridged Mn4–Mn4 pairs at 3.95 Å and half of the Mn1–Mn2 pairs at 3.98 Å", "energy_meV_per_magnetic_atom": -86}, {"order": "spins opposed in all of the Mn2–Mn4 pairs at 2.78 Å, all of the Mn1–Mn3 pairs at 2.79 Å, none of the Mn1–Mn4 pairs at 2.82 Å, none of the bridged Mn4–Mn4 pairs at 3.95 Å and all of the Mn1–Mn2 pairs at 3.98 Å", "energy_meV_per_magnetic_atom": -83}, {"order": "the ground state's order (spins opposed in none of the Mn2–Mn4 pairs at 2.78 Å, none of the Mn1–Mn3 pairs at 2.79 Å, all of the Mn1–Mn4 pairs at 2.82 Å, none of the bridged Mn4–Mn4 pairs at 3.95 Å and all of the Mn1–Mn2 pairs at 3.98 Å)", "energy_meV_per_magnetic_atom": -60}, {"order": "parallel spins", "energy_meV_per_magnetic_atom": 0}, {"order": "spins opposed in half of the Mn2–Mn4 pairs at 2.78 Å, half of the Mn1–Mn3 pairs at 2.79 Å, half of the Mn1–Mn4 pairs at 2.82 Å, all of the bridged Mn4–Mn4 pairs at 3.95 Å and all of the Mn1–Mn2 pairs at 3.98 Å", "energy_meV_per_magnetic_atom": 0.5}]}, "ground_state": {"method": "r²SCAN", "program": "dft", "energy_above_hull_meV_per_atom": 0}, "notes_on_the_results": {"notes": ["By their coarse meshes of k-points, the list's energies can be several meV off.", "The polarisation is averaged over about 0.1 eV, and is negative since it favours the minority spin.", "Spins are opposed in all of the Mn1–Mn4 pairs at 2.70 Å and in all of the Mn3–Mn4 pairs at 2.70 Å. The pairs that N bridges at over 140° are Mn–N–Mn at 3.86 Å (180°), all opposed; and Mn–N–Mn at 3.97 Å (176°), all parallel.", "This is the lowest state found from 36 collinear starts. The list's distances and energies, per Mn, are from rougher runs with fewer k-points, on the structure relaxed from parallel spins. With the two compared states relaxed and with the full k-points, this state lies 118 meV per Mn below parallel spins. The order that is lowest in the list ends 29 meV per Mn above this one. The list leaves out further states, from −70 up."]}}